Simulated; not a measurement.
{"formula": "C8H24Cu5N34", "space_group": "P-1", "property": "band gap", "method": {"name": "HSE06, without phonons or spin–orbit coupling", "program": "dft", "known_error": "In our tests on 44 magnetic insulators of 3d metals, HSE06 missed the measured gap, mostly an edge of absorption, by 0.7 eV on average, and was usually too wide."}, "notes": ["Whether the gap is direct is judged in the zone of the magnetic cell, which is twice as large as the crystal's primitive cell and folds its bands.", "Excitations within a partly filled d shell can absorb light far below this gap.", "The remaining notes are on the crystal's structure and ground state.", "r²SCAN makes azides too stable beside N₂. So an azide can seem stable though the real one would release energy by giving off N₂.", "r²SCAN+rVV10 can choose the wrong magnetic order, or give one to a crystal that really has none."], "caution": "The crystal's structure or ground state is in some doubt; see the notes after the results.", "structure": {"cell": {"a": 7.543, "b": 9.247, "c": 11.048, "alpha": 112.08, "beta": 91.33, "gamma": 94.96}, "sites": [["Cu", "1a", 0, 0, 0], ["Cu", "2i", 0.3098, 0.6344, 0.1797], ["Cu", "2i", 0.3595, 0.9031, 0.0543], ["C", "2i", -0.0071, 0.6828, 0.3237], ["C", "2i", 0.1506, 0.751, 0.4212], ["C", "2i", 0.2798, 0.5021, 0.3742], ["C", "2i", 0.4677, 0.746, 0.4534], ["N", "2i", 0.0524, 0.6717, 0.194], ["N", "2i", 0.139, 0.9844, 0.149], ["N", "2i", 0.1524, 0.074, 0.2624], ["N", "2i", 0.1675, 0.1534, 0.371], ["N", "2i", 0.1947, 0.8906, 0.9044], ["N", "2i", 0.1904, 0.7807, 0.802], ["N", "2i", 0.1944, 0.6767, 0.7045], ["N", "2i", 0.1895, 0.277, 0.0438], ["N", "2i", 0.2414, 0.0609, 0.7137], ["N", "2i", 0.2713, 0.5868, 0.9886], ["N", "2i", 0.3057, 0.6617, 0.3725], ["N", "2i", 0.3227, 0.2267, 0.0528], ["N", "2i", 0.3682, 0.5154, 0.9109], ["N", "2i", 0.3877, 0.0886, 0.7536], ["N", "2i", 0.4555, 0.4462, 0.8267], ["N", "2i", 0.4535, 0.1706, 0.0688], ["N", "2i", 0.4568, 0.8816, 0.2104], ["H", "2i", 0.0225, 0.4153, 0.8798], ["H", "2i", 0.0562, 0.4343, 0.6829], ["H", "2i", 0.038, 0.7729, 0.1791], ["H", "2i", 0.1154, 0.2427, 0.6473], ["H", "2i", 0.1204, 0.7515, 0.5175], ["H", "2i", 0.1897, 0.8723, 0.4322], ["H", "2i", 0.1625, 0.4361, 0.3127], ["H", "2i", 0.2632, 0.509, 0.4743], ["H", "2i", 0.3965, 0.4417, 0.3363], ["H", "2i", 0.4181, 0.3176, 0.5848], ["H", "2i", 0.4535, 0.7556, 0.5546], ["H", "2i", 0.4888, 0.8632, 0.4518]], "relaxed_in": "r²SCAN+rVV10", "starting_structure": "a measured one from the Crystallography Open Database"}, "values": {"band_gap_eV": 2.56, "gap_type": "direct", "least_direct_gap_eV": 2.56, "sizes_of_the_largest_moments_within_atomic_spheres_μB": {"Cu": 0.67}}, "ground_state": {"method": "r²SCAN+rVV10", "program": "dft", "energy_above_hull_meV_per_atom": 376, "band_gap_eV": 0.94, "magnetic_order": "antiferromagnetic", "kind_of_order_is_decided_in_this_method": false}, "notes_on_the_results": {"notes": ["The remaining notes are on the crystal's structure and ground state.", "Its volume ends 6% smaller than in the measured structure from which it began. The calculation leaves out thermal and zero-point expansion.", "The magnetic order is undecided, since the lowest states are too close to rank with confidence.", "The gap depends on the order: in r²SCAN+rVV10 and on the same k-points, another state, with a net moment of 1.0 μB per formula unit, has a gap that is 0.08 eV wider."]}, "run_times": {"this_property": ["HSE06 single point with band energies (142 atoms, 4 k-points, bands at 3 k-points, spin-polarised): 2.4 min on 32 vCPUs (AMD EPYC)."]}}